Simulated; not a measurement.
{"formula": "Mn", "space_group": "I-43m", "property": "optical response and colour of a metal", "method": {"name": "r²SCAN", "program": "dft", "known_error": "In our tests on 21 metals, its reflectance near 633 nm missed the measured one by 4 percentage points in the median, but by 19 to 28 in copper, TiN and AuAl₂, and in an earlier test by 38 in VN."}, "notes": ["The spectrum is that of independent particles, without local fields or spin–orbit coupling. The free electrons' damping isn't calculated, but taken as 0.1 eV. The transitions between bands are smeared by 0.1 eV, and their lifetimes, which would smooth peaks and dips, are left out.", "A reflectance is a flat surface's at normal incidence, and the colour is that of its mirror reflection in daylight. They and ε are means over polarisations. The film is free-standing and has that mean ε, and the sunlight is AM1.5G. The sphere is far smaller than the wavelength, and a value for a range is a mean over photon energy. The dip is the lowest clear local minimum from 390 to 750 nm, and its place is only rough.", "These are the figures of the magnetic order that is given, and can change much with that order. The plasma energy and colour can be far off if the moments are false.", "The lowest plasmon is taken as the first energy at which ε₁ rises through zero with an ε₂ under 2, or under 5 if that zero is sharp. The strongest peak of energy loss can lie far higher. Over 8 eV ε₁ often grazes zero, so the plasmon can be many eV wide, and another zero could have counted. Its energy hasn't been tested against measurement.", "The remaining notes are on the crystal's structure and ground state.", "A real form can lie above another if it is made at high pressure or temperature. DFT can also misrank two forms, as r²SCAN puts rutile above anatase, and hcp Co above bcc.", "r²SCAN can give a metal moments that are too large, or that the real one lacks, and can choose the wrong order.", "r²SCAN's large moments on Mn made several metals' volumes over 5% too large in our tests."], "caution": "The crystal's structure or ground state is in some doubt; see the notes after the results.", "structure": {"cell": {"a": 9.396}, "sites": [["Mn", "2a", 0, 0, 0], ["Mn", "8c", 0.1697, 0.1697, 0.1697], ["Mn", "24g", 0.0966, 0.0966, 0.7104], ["Mn", "24g", 0.1417, 0.1417, 0.4574]], "relaxed_in": "r²SCAN", "starting_structure": "a measured one from the Crystallography Open Database"}, "values": {"unscreened_plasma_energy_of_free_electrons_eV": 1.29, "lowest_plasmon_eV": 12.78, "interband_onset_eV": null, "reflectance_percent": {"450 nm": 46, "550 nm": 49, "633 nm": 53, "650 nm": 53}, "permittivity_at_633_nm": {"ε1": -0.02, "ε2": 19}, "dip_in_reflectance": {"wavelength_nm": 420, "reflectance_percent": 44}, "interband_ε2": {"0.5 eV": 57, "0.75 eV": 49, "1 eV": 46, "1.25 eV": 37, "1.5 eV": 29, "2 eV": 18, "3 eV": 14, "5 eV": 8.7}, "plasmonic_quality_−ε1/ε2_at_633_nm": 0.0, "colour_CIELAB": {"L*": 76, "a*": 1, "b*": 4, "C*": 4}, "sunlight_absorbed_by_an_opaque_piece_percent": 44, "daylight_through_a_10_nm_film_percent": 27, "absorption_of_a_small_sphere_in_water_um2_per_um3": {"400 to 700 nm": 15, "700 to 1350 nm": 4.6}, "mean_interband_ε2_from_800_to_2500_nm": 43}, "ground_state": {"method": "r²SCAN", "program": "dft", "energy_above_hull_meV_per_atom": 119, "magnetic_order": "ferrimagnetic"}, "notes_on_the_results": {"notes": ["The mean ε₁ first rises through zero at 1.92 eV, but with an ε₂ of 19 that is too damped to count as a plasmon. The lowest zero that is sharp, or has little loss, is the plasmon at 12.78 eV.", "The mean ε₂ of the transitions between bands is already over 1 at 0.3 eV, the lowest energy that is looked at, so no onset is given. A clear window, in which it stays under 1 just above the plasmon, is looked for only where the plasmon lies under 5 eV.", "The absorption of a small sphere of it in water has no strong, clear peak between 0.5 and 5 eV, but rises to 61 μm² per μm³ by 5 eV. The sphere's plasmon needs ε₁ near −3.5 and a small ε₂.", "The remaining notes are on the crystal's structure and ground state.", "Its volume ends 17% larger than in the measured structure from which it began, which is beyond the usual error.", "Another structure of this formula, in space group Im-3m, lies 119 meV per atom below the crystal."]}, "run_times": {"this_property": ["r²SCAN single point with independent-particle optics (29 atoms, 6×6×6 k-mesh, 272 empty bands, spin-polarised): 62 min on 16 vCPUs (AMD EPYC)."]}}